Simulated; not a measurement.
{"property": "hyperfine couplings of a paramagnetic defect, as ESR and ENDOR would see them", "host": "quartz-type GeO₂", "formula": "GeO2", "defect": "S on a site of O", "symbol": "S_O", "charge": 1, "spin_S": "1/2", "method": "Every coupling is calculated by DFT, and not measured, in the plane-wave PAW program VASP 6.6.1 (a patched build), with the tensors as in Szász, Hornos, Marsman and Gali (Phys. Rev. B 88, 075202). Each is under its method's name: the screened hybrid HSE06; DD-PBE0, an unscreened hybrid with a share of 1/ε∞ = 0.339 of exact exchange (with ε∞ from r²SCAN in our DFT code); the meta-GGA r²SCAN; or the GGA PBEsol. With less exact exchange a trapped carrier tends to spread further. The cell has 126 sites, on r²SCAN's lattice from our DFT code, with the Γ point alone, a cutoff of 400 eV and the PAW files Ge_d_GW, O and S_GW. The starting structure and the spin came from an earlier search over sites, shapes and spins, in r²SCAN and HSE06 in our DFT code. HSE06 relaxed it at that spin, aiming at forces under 0.05 eV/Å. Each method was then made self-consistent at that one structure and spin, from HSE06's orbitals. The contact term includes VASP's perturbative term for the core's polarisation at O, which VASP finds with a GGA's potential in every method. It leaves out the frozen core's polarisation at Ge and S. The calculation is scalar-relativistic, with no spin–orbit coupling, and so has no g shift and no orbital term. It has no vibrations either. Nuclear spins, moments and abundances are from EasySpin's table, after Stone (IAEA INDC(NDS)-0658 and 0650).", "lab_check": "For nuclei other than transition-metal guests' own, the method passed its check against 73 measured couplings of 45 centres: HSE06's median error in a coupling's size was 7%, with 65 within 30%. DD-PBE0's was 7%, r²SCAN's 10% and PBEsol's 19%. HSE06's median error in 16 measured quadrupole couplings' sizes was 8%, and 58 of 71 centres had the point group of their source's model. Signs weren't checked, and many of the measured values were read from abstracts or from others' tables. Another 8 measured centres have no finished calculation.", "known_error": "In tests in HSE06 on a few centres, the largest coupling of the atom with the most spin changed by up to 7% in a cell twice as large (5 centres, in SiC, AlN, Si₃N₄ and HfO₂), by up to 3% with a higher cutoff and finer grids (9 centres), and by under 1% when relaxed further (10). In the first two of those tests, weaker couplings changed by up to 11% and 6%. All of those were at the Γ point. For five more centres in smaller cells of InGaZnO₄, In₂O₃ and ZnO, three of them at a mean-value point, the higher cutoff and finer grids changed none by over 4%. In narrower gaps the spin reaches further, and the errors are larger: for Se⁺ in Si, in PBEsol, 512 sites on a mesh changed the nearest Si's coupling by about 20%, and a weaker one by over a factor of two. Each PAW file was tested on a few small radicals or free ions, against all-electron X2C in PySCF in the same functional, with the coupling's operator by our own code. Each isotope below has VASP's error in a for the worst test with s-like spin, and for the worst with pure p or d spin, whose a comes from polarisation alone, where there was such a test. Those errors are percentages of the all-electron HSE06 value, and a positive one lies on the side away from zero. With p or d spin, much of r²SCAN's and PBEsol's difference from HSE06 in a is this error in the core's treatment, so b and the atoms' spins compare the functionals more fairly. The field gradients weren't tested in that way. Quadrupole couplings of B, Zn, Ga, Ge and In may be somewhat off. Searching 61 defects again, with three times the random moves, found a lower state at 7 of their 183 stable charges (4%).", "definitions": "Couplings are for H = S·A·I, with the state's whole spin S, and include the sign of the isotope's magnetic moment. The isotropic part a is the contact term. The axial part b is half of the dipolar principal value of largest size, so an axial tensor has a + 2b along its axis and a − b across it. At g = 2, 28.0 MHz splits a line by 1 mT. Vzz is the electric field gradient's principal value of largest size, and η is |Vxx − Vyy|/|Vzz|. In the methods other than HSE06, b and Vzz are from the principal values whose axes lie nearest to HSE06's. An atom's spin is the net spin, in electrons, of all the space that is nearer to it than to any other atom, so a vacancy's is shared among its neighbours. The parts by angular momentum are those within its PAW sphere, which misses much of a diffuse orbital and can take in some of a neighbour's. Places are in Å from the defect's middle. They and the axes are in the Cartesian frame of the primitive cell below. A small v is a vacancy.", "notes": ["The search met a lower state, at this charge or another, in which the host had rearranged further or another defect had formed. That state wasn't taken as a start."], "structure_in_HSE06": {"in_words": "One S lies 0.55 Å from a 2-fold site of O, with 2 Ge at 2.26 to 2.28 Å and 1 O at 2.92 Å.", "atoms_as_element_x_y_z_spin": ["S 0.00 0.00 0.00 0.83", "Ge 1.71 1.34 -0.60 0.00", "Ge 0.62 -1.51 1.59 -0.01"]}, "spin_on_all_atoms_by_element": {"HSE06": {"Ge": -0.01, "O": 0.17, "S": 0.83}, "DD-PBE0": {"Ge": -0.01, "O": 0.15, "S": 0.86}, "r²SCAN": {"Ge": -0.01, "O": 0.23, "S": 0.78}, "PBEsol": {"Ge": 0.0, "O": 0.3, "S": 0.7}}, "isotopes": {"³³S": {"I": "3/2", "γ/2π_MHz/T": 3.272, "Q_barn": -0.0678, "natural_abundance_percent": 0.76, "tests_on_radicals": {"with s-like spin": {"all_electron_a_in_HSE06_MHz": 230, "VASP's_error_percent": {"HSE06": 1, "r²SCAN": -3, "PBEsol": 3}}, "with pure p spin": {"all_electron_a_in_HSE06_MHz": 34.3, "VASP's_error_percent": {"HSE06": -1, "r²SCAN": -18, "PBEsol": 18}}, "VASP's_error_in_b_in_HSE06_percent": 0}}, "¹⁷O": {"I": "5/2", "γ/2π_MHz/T": -5.774, "Q_barn": -0.0256, "natural_abundance_percent": 0.038, "tests_on_radicals": {"with s-like spin": {"all_electron_a_in_HSE06_MHz": -275, "VASP's_error_percent": {"HSE06": 3, "r²SCAN": 15, "PBEsol": 6}}, "with pure p spin": {"all_electron_a_in_HSE06_MHz": -58.8, "VASP's_error_percent": {"HSE06": 5, "r²SCAN": 69, "PBEsol": 19}}, "VASP's_error_in_b_in_HSE06_percent": 2}}, "⁷³Ge": {"I": "9/2", "γ/2π_MHz/T": -1.49, "Q_barn": -0.19, "natural_abundance_percent": 7.73, "tests_on_radicals": {"with s-like spin": {"all_electron_a_in_HSE06_MHz": -209, "VASP's_error_percent": {"HSE06": -3, "r²SCAN": -4, "PBEsol": 0}}, "with pure p spin": {"all_electron_a_in_HSE06_MHz": -60.2, "VASP's_error_percent": {"HSE06": -12, "r²SCAN": -18, "PBEsol": 1}}, "VASP's_error_in_b_in_HSE06_percent": -1}}}, "about_the_shells": "No symmetry was imposed on the runs. The approximate point group has those of the crystal's operations that keep the nearby atoms within 0.07 Å (0.2 Å in a flexible network, if its bonds match), and the main spins and their couplings within 15%, in HSE06 or on a mesh if one was run. Spins and tensors are averaged over it, since the supercell and its k-point often have less symmetry than the defect. Where they split like nuclei by more than that, the group found is too low. A shell is the nuclei of one element that lie about as far from the defect's middle and whose principal values match within about 5% of the largest, by symmetry or by chance. Its values are their mean, and its place, neighbours and axis are those of one of them. Only the defect's own atoms, those with the most spin and the most strongly coupled are given, and none that lies nearly as close to the defect's image in the next cell. The values are for one frozen structure, whose spin can be gathered on fewer atoms than ESR finds. A real centre that hops or tunnels between like distortions shows their average, and one on another of the host's sites may differ.", "approximate_point_group": "C1", "shells": [{"nucleus": "³³S", "count": 1, "role": "the defect's own and the one with the most spin in HSE06", "place_Å": "0.00 0.00 0.00", "neighbours": "2 Ge at 2.26 to 2.28 Å", "spin_on_each_atom": {"HSE06": 0.835, "DD-PBE0": 0.86, "r²SCAN": 0.782, "PBEsol": 0.698}, "spin_in_its_sphere_in_HSE06": {"s": 0.017, "p": 0.518, "d": 0.002}, "isotropic_a_MHz": {"HSE06": 20.6, "DD-PBE0": 24.1, "r²SCAN": 52.0, "PBEsol": 17.4}, "axial_b_MHz": {"HSE06": 82.8, "DD-PBE0": 84.9, "r²SCAN": 76.9, "PBEsol": 69.8}, "principal_values_in_HSE06_MHz": [186, -63.1, -61.1], "axis_of_b_in_HSE06": "-0.20 0.64 0.74", "quadrupole_coupling_eQVzz/h_MHz": {"HSE06": -28.2, "DD-PBE0": -29.8, "r²SCAN": -24.2, "PBEsol": -19.0}, "η_in_HSE06": 0.68}, {"nucleus": "¹⁷O", "count": 1, "place_Å": "-0.22 -0.68 -2.85", "from_the_nearest_atom_with_the_most_spin_Å": 2.94, "neighbours": "2 Ge at 1.75 to 1.76 Å", "spin_on_each_atom": {"HSE06": 0.04, "DD-PBE0": 0.035, "r²SCAN": 0.049, "PBEsol": 0.058}, "spin_in_its_sphere_in_HSE06": {"s": 0.003, "p": 0.03}, "isotropic_a_MHz": {"HSE06": -22.6, "DD-PBE0": -22.6, "r²SCAN": -25.9, "PBEsol": -21.6}, "core's_part_of_a_in_HSE06_MHz": 4.63, "axial_b_MHz": {"HSE06": -6.1, "DD-PBE0": -5.38, "r²SCAN": -7.61, "PBEsol": -8.54}, "principal_values_in_HSE06_MHz": [-34.8, -16.5, -16.5], "axis_of_b_in_HSE06": "0.40 0.10 0.91", "quadrupole_coupling_eQVzz/h_MHz": {"HSE06": -7.23, "DD-PBE0": -7.3, "r²SCAN": -6.9, "PBEsol": -6.85}, "η_in_HSE06": 0.73}, {"nucleus": "¹⁷O", "count": 1, "place_Å": "-2.42 1.54 0.82", "from_the_nearest_atom_with_the_most_spin_Å": 2.98, "neighbours": "2 Ge at 1.74 to 1.75 Å", "spin_on_each_atom": {"HSE06": 0.028, "DD-PBE0": 0.024, "r²SCAN": 0.038, "PBEsol": 0.048}, "spin_in_its_sphere_in_HSE06": {"s": 0.001, "p": 0.023}, "isotropic_a_MHz": {"HSE06": -9.82, "DD-PBE0": -9.96, "r²SCAN": -11.7, "PBEsol": -8.36}, "core's_part_of_a_in_HSE06_MHz": 3.66, "axial_b_MHz": {"HSE06": -4.67, "DD-PBE0": -3.98, "r²SCAN": -6.29, "PBEsol": -7.54}, "principal_values_in_HSE06_MHz": [-19.2, -5.15, -5.14], "axis_of_b_in_HSE06": "0.86 -0.46 -0.21", "quadrupole_coupling_eQVzz/h_MHz": {"HSE06": -7.41, "DD-PBE0": -7.48, "r²SCAN": -7.08, "PBEsol": -7.0}, "η_in_HSE06": 0.52}, {"nucleus": "¹⁷O", "count": 1, "place_Å": "-0.22 -0.77 2.91", "from_the_nearest_atom_with_the_most_spin_Å": 3.02, "neighbours": "2 Ge at 1.73 to 1.75 Å", "spin_on_each_atom": {"HSE06": 0.029, "DD-PBE0": 0.025, "r²SCAN": 0.039, "PBEsol": 0.049}, "spin_in_its_sphere_in_HSE06": {"s": 0.001, "p": 0.025}, "isotropic_a_MHz": {"HSE06": -4.82, "DD-PBE0": -5.33, "r²SCAN": -6.21, "PBEsol": -3.06}, "core's_part_of_a_in_HSE06_MHz": 4.15, "axial_b_MHz": {"HSE06": -5.34, "DD-PBE0": -4.65, "r²SCAN": -6.99, "PBEsol": -8.02}, "principal_values_in_HSE06_MHz": [-15.5, 0.72, 0.31], "axis_of_b_in_HSE06": "0.05 -0.52 0.85", "quadrupole_coupling_eQVzz/h_MHz": {"HSE06": -7.32, "DD-PBE0": -7.41, "r²SCAN": -6.98, "PBEsol": -6.86}, "η_in_HSE06": 0.53}, {"nucleus": "⁷³Ge", "count": 2, "place_Å": "1.71 1.34 -0.60", "from_the_nearest_atom_with_the_most_spin_Å": 2.26, "neighbours": "3 O at 1.72 Å and 1 S at 2.26 Å", "spin_on_each_atom": {"HSE06": -0.003, "DD-PBE0": -0.003, "r²SCAN": -0.005, "PBEsol": -0.001}, "spin_in_its_sphere_in_HSE06": {"s": -0.003, "p": -0.009}, "isotropic_a_MHz": {"HSE06": 9.28, "DD-PBE0": 9.53, "r²SCAN": 8.75, "PBEsol": 8.6}, "axial_b_MHz": {"HSE06": 0.52, "DD-PBE0": 0.56, "r²SCAN": 0.56, "PBEsol": 0.41}, "principal_values_in_HSE06_MHz": [10.3, 8.83, 8.67], "axis_of_b_in_HSE06": "0.58 0.77 -0.26", "quadrupole_coupling_eQVzz/h_MHz": {"HSE06": -50.0, "DD-PBE0": -52.3, "r²SCAN": -44.6, "PBEsol": -41.3}, "η_in_HSE06": 0.23}, {"nucleus": "¹⁷O", "count": 1, "place_Å": "-1.97 -1.95 -0.98", "from_the_nearest_atom_with_the_most_spin_Å": 2.94, "neighbours": "2 Ge at 1.74 to 1.75 Å", "spin_on_each_atom": {"HSE06": 0.021, "DD-PBE0": 0.018, "r²SCAN": 0.028, "PBEsol": 0.034}, "spin_in_its_sphere_in_HSE06": {"p": 0.019}, "isotropic_a_MHz": {"HSE06": -1.72, "DD-PBE0": -2.01, "r²SCAN": -2.73, "PBEsol": -0.8}, "core's_part_of_a_in_HSE06_MHz": 3.14, "axial_b_MHz": {"HSE06": -4.01, "DD-PBE0": -3.55, "r²SCAN": -5.04, "PBEsol": -5.65}, "principal_values_in_HSE06_MHz": [-9.75, 2.36, 2.22], "axis_of_b_in_HSE06": "0.80 0.56 0.24", "quadrupole_coupling_eQVzz/h_MHz": {"HSE06": -7.57, "DD-PBE0": -7.64, "r²SCAN": -7.3, "PBEsol": -7.24}, "η_in_HSE06": 0.43}, {"nucleus": "¹⁷O", "count": 1, "place_Å": "-0.19 2.80 1.89", "from_the_nearest_atom_with_the_most_spin_Å": 3.39, "neighbours": "2 Ge at 1.74 to 1.75 Å", "spin_on_each_atom": {"HSE06": 0.013, "DD-PBE0": 0.012, "r²SCAN": 0.015, "PBEsol": 0.018}, "spin_in_its_sphere_in_HSE06": {"s": 0.001, "p": 0.008}, "isotropic_a_MHz": {"HSE06": -4.53, "DD-PBE0": -4.7, "r²SCAN": -5.45, "PBEsol": -3.77}, "core's_part_of_a_in_HSE06_MHz": 1.31, "axial_b_MHz": {"HSE06": -1.85, "DD-PBE0": -1.67, "r²SCAN": -2.35, "PBEsol": -2.56}, "principal_values_in_HSE06_MHz": [-8.24, -2.7, -2.65], "axis_of_b_in_HSE06": "-0.25 0.90 0.37", "quadrupole_coupling_eQVzz/h_MHz": {"HSE06": -7.43, "DD-PBE0": -7.47, "r²SCAN": -7.16, "PBEsol": -7.18}, "η_in_HSE06": 0.66}, {"nucleus": "¹⁷O", "count": 1, "place_Å": "0.05 -2.96 0.87", "from_the_nearest_atom_with_the_most_spin_Å": 3.09, "neighbours": "2 Ge at 1.72 to 1.77 Å", "spin_on_each_atom": {"HSE06": 0.013, "DD-PBE0": 0.011, "r²SCAN": 0.015, "PBEsol": 0.018}, "spin_in_its_sphere_in_HSE06": {"p": 0.011}, "isotropic_a_MHz": {"HSE06": 0.67, "DD-PBE0": 0.49, "r²SCAN": -0.01, "PBEsol": 0.68}, "core's_part_of_a_in_HSE06_MHz": 1.81, "axial_b_MHz": {"HSE06": -2.58, "DD-PBE0": -2.37, "r²SCAN": -3.1, "PBEsol": -3.28}, "principal_values_in_HSE06_MHz": [-4.5, 3.46, 3.04], "axis_of_b_in_HSE06": "0.29 0.76 -0.57", "quadrupole_coupling_eQVzz/h_MHz": {"HSE06": -7.96, "DD-PBE0": -8.01, "r²SCAN": -7.7, "PBEsol": -7.69}, "η_in_HSE06": 0.51}], "agreement_between_methods": {"about": "Each is against HSE06. The overlap is 1 − Σ|s − s′|/Σ(|s| + |s′|) over all atoms, and is 1 where their spins are the same. The counts and the mean are over the shells above that have a principal value of 5 MHz or more in HSE06, and the mean is of the changes' sizes, in the principal value whose axis lies nearest to that of HSE06's largest.", "DD-PBE0": {"overlap_of_the_atoms'_spins": 0.98, "shells_with_the_same_sign_of_a": "7 of 7", "same_strongest_shell": true, "mean_change_in_the_largest_principal_value_percent": 5}, "r²SCAN": {"overlap_of_the_atoms'_spins": 0.94, "shells_with_the_same_sign_of_a": "7 of 7", "same_strongest_shell": true, "mean_change_in_the_largest_principal_value_percent": 21}, "PBEsol": {"overlap_of_the_atoms'_spins": 0.87, "shells_with_the_same_sign_of_a": "7 of 7", "same_strongest_shell": true, "mean_change_in_the_largest_principal_value_percent": 16}}, "host_crystal": {"space_group": "P3_121", "primitive_cell_Å": ["4.9873 0.0000 0.0000", "-2.4936 4.3191 0.0000", "0.0000 0.0000 5.6746"], "supercell_matrix": [[0, 1, -2], [2, -1, 0], [-3, -2, 0]], "nearest_image_Å": 12.4}, "run_times": ["a rough start in PBEsol or PBEsol+U, an HSE06 relaxation, and the couplings in HSE06 and then in the three other methods, in VASP (126 atoms): 5,604 s on 16 vCPUs (Intel Xeon)."]}